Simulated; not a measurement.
{"formula": "VO2(IO3)", "space_group": "Cc", "property": "relaxed structure and formation energy", "method": {"name": "r²SCAN+rVV10", "program": "dft", "known_error": "On layered crystals in our tests, it missed measured formation enthalpies by 0.08 eV per atom and volumes by 1.9% on average. Its competing phases and elements may have used any of our builds. Put on one zero, their energies agreed within 0.13 meV per atom in nine of ten, but about one magnetic run in fifty ended in another state."}, "notes": ["A learned potential took the relaxation's first steps, and DFT finished it. No distortion of lower symmetry was looked for, except any that an order of spins or orbitals brings, so the crystal may be unstable against one.", "The values with spin–orbit coupling rest on a further run, with no atom moved. All the others leave it out.", "The hull is built from a list of measured and predicted phases of these elements, in the same method. Most of those were relaxed by a learned potential and then loosely by DFT, which in a few left the potential's cell as it was.", "In our tests the cohesive energies of 22 transition metals missed by 0.4 eV per atom on average, and a compound carries its elements' errors in proportion.", "A label such as O1 counts that element's sites, in the structure's order.", "The formation energy is relative to bcc V, solid I₂ and O₂ molecules.", "Our list of phases has no other structure of this formula, so none was compared.", "In our tests on thirteen oxides of pentavalent V, the gap in r²SCAN was from 13% narrower than the measured one to 30% wider, and more often wider."], "caution": "Some of these results are doubtful; see the notes after them.", "values": {"formation_energy_eV_per_atom": -1.365, "energy_above_hull_meV_per_atom": 33, "cohesive_energy_eV_per_atom": 4.31, "band_gap_eV": 2.19, "gap_is_direct": true, "least_direct_gap_eV": 2.19, "density_g_per_cm3": 4.51, "volume_Å3_per_atom": 13.56, "magnetic_order": "none", "formation_energy_with_spin_orbit_eV_per_atom": -1.356, "band_gap_with_spin_orbit_eV": 2.19, "least_direct_gap_with_spin_orbit_eV": 2.19, "dimensions_of_bonding": 3, "is_polar": true, "nearest_neighbours_Å": {"V–O": 1.59, "I–O": 1.76}, "neighbours": {"V": "6 O (2 at 1.59 to 1.71, 3 at 1.94 to 1.98 and 1 at 2.48 Å, the nearest two 104° apart) [VO₆ octahedron, uneven bonds, angles 76 to 104°]", "I": "3 O (1 at 1.76, 1 at 1.87 and 1 at 1.88 Å) [IO₃ trigonal pyramid]", "O1": "2 V at 1.71 and 1.98 Å (147° apart)", "O2 and O3": "1 I at 1.87 to 1.88 Å and 1 V at 1.94 to 1.95 Å (I–O–V 134 to 143°)", "O4": "1 V at 1.59 Å", "O5": "1 I at 1.76 Å and 1 V at 2.48 Å (I–O–V 175°)"}, "shortest_distances_of_other_pairs_Å": {"V–V": 3.54}, "lowest_mixture_of_other_formulas": [{"formula": "I2O5", "space_group": "P2_1/c", "share_of_atoms": 0.5, "formation_energy_eV_per_atom": -0.289, "structure_is_from": "the Materials Project"}, {"formula": "V2O5", "space_group": "P4/n", "share_of_atoms": 0.5, "formation_energy_eV_per_atom": -2.507, "structure_is_from": "our own calculations"}], "energy_above_that_mixture_meV_per_atom": 33}, "structure": {"cell": {"a": 9.122, "b": 6.376, "c": 7.076, "beta": 112.68}, "sites": [["V", "4a", 0, -0.0047, 0], ["I", "4a", 0.0039, 0.4857, 0.2302], ["O", "4a", 0.0417, 0.0603, 0.7522], ["O", "4a", 0.0402, 0.2934, 0.052], ["O", "4a", 0.0351, 0.2954, 0.4444], ["O", "4a", 0.311, 0.497, 0.3999], ["O", "4a", 0.2944, -0.0066, 0.1232]], "relaxed_in": "r²SCAN+rVV10", "before_relaxation": {"source": "a calculated one from the Alexandria database", "space_group": "Cc", "cell": {"a": 9.948, "b": 6.44, "c": 7.064, "beta": 110.74}, "sites": [["V", "4a", 0, 0.0005, 0], ["I", "4a", 0.0251, 0.4917, 0.2631], ["O", "4a", 0.0476, 0.0574, 0.7738], ["O", "4a", 0.0482, 0.2933, 0.0725], ["O", "4a", 0.0485, 0.2928, 0.4763], ["O", "4a", 0.3259, 0.4986, 0.4133], ["O", "4a", 0.3355, 0.0151, 0.1686]]}}, "notes_on_the_results": {"notes": ["The crystal's relaxation moved far from the starting structure.", "Through its 6 O, V shares corners with 2 V (V–O–V 147°) and 3 I. Through its 3 O, I shares corners with 3 V.", "The crystal's strongest bonds, judged by their lengths, formed chains before its relaxation, and now form a three-dimensional network. A bond that joins them, V–O, has shortened from 3.12 to 2.48 Å.", "The V₂O₅ in the mixture lies 13 meV per atom below a measured form, which is in space group Pmmn (COD 2020756).", "No moments survive from a start with parallel spins.", "The band gap is direct, at the zone-boundary point k = (0.5, 0.5, 0). Here k is in the reciprocal axes of the conventional cell."]}, "run_times": {"relaxation_and_ground_state": ["The learned potential PET-OMat, first guess at the structure, which DFT may not use (14 atoms): 7 s on 4 vCPUs (Intel Xeon).", "r²SCAN+rVV10 single point, 3 runs (14 atoms): from 4 s (36 k-points) to 13 s (48 k-points, spin-polarised) on 4 vCPUs, summing to 29 s.", "r²SCAN+rVV10 relaxation, 2 runs (14 atoms, 48 k-points): 5 s (2 steps) and 15 s (12 steps) on 16 vCPUs (AMD EPYC).", "r²SCAN+rVV10 single point with band energies, 3 runs (14 atoms, 48 k-points): from 17 s (bands at 17 k-points) to 61 s (bands at 54 k-points) on 4 vCPUs, summing to 1.8 min.", "r²SCAN+rVV10+SOC single point with band energies (14 atoms, 36 k-points, bands at 12 k-points): 45 s on 4 vCPUs (Intel Xeon 6975P-C).", "Together these used 18 vCPU-minutes."]}}